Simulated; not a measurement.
{"fragment": "Cl", "formula": "Cl", "covered_by": "acac*, 3 in the cell, or 1.9 a nm²", "abbreviations": {"acac": "acetylacetonate, C5H7O2"}, "face": "NiSi(111)", "about": "Part of a network of reactions for the thermal atomic layer deposition of NiSi on itself. The slab was cut from the crystal at rev-vdW-DF2's lattice (a = 5.156, b = 3.364, c = 5.600 Å), and is 8.2 Å thick, with its lowest 57% of atoms held and Ni and Si outermost. In rev-vdW-DF2 it had the lowest surface energy, by only 1 to 3%, of 39 endings of 9 low-index faces that aren't polar, each in its smallest cell, at chemical potentials midway between those of the film's equilibria with its two neighbouring solids. In rev-vdW-DF2's tests of this slab with Cl, CO and an adatom, a finer k-mesh than the energies' moved an energy of adsorption by up to 0.01 eV (0.8%), a wider cell (where the site was the same) by 0.009 eV (0.7%), and more held layers by 0.03 eV (2.3%), where the percentages are of those energies' mean size.", "method": "Plane-wave PAW DFT in our DFT code. rev-vdW-DF2 made the structures and vibrations, from starts that learned potentials proposed, and r²SCAN+rVV10, optB88-vdW and RPBE are single points on those structures. optB88-vdW is close kin to rev-vdW-DF2, so their agreement shows little. RPBE has no dispersion, so it binds large fragments too weakly, to the slab and to each other. A star marks what is adsorbed. Energies are electronic, with no zero-point energy unless they say so. PET-MAD ran with D3 dispersion. The slab is Ni56Si64, with its lowest 68 atoms held, in a cell of 1.54 nm² by 25 Å, with a dipole correction. Its k-mesh is 2×2 shifted for structures and 3×3 shifted for energies, which are extrapolated from a Gaussian smearing of 0.2 eV. Each energy had a search for lower electronic states. rev-vdW-DF2's also tested for a magnet, and the other methods have spin only where it found one. In a bond or a structure the slab's atoms are marked (s) and the layer's (l), and z is from the slab's highest atom under the layer alone. Atoms count as bonded within 1.22 times the sum of their covalent radii plus 0.1 Å, and hollows of different stacking aren't told apart. Wavenumbers are with the slab held still, so by the reduced mass the stretch of a bond to one of its atoms is too low, by up to about half where that atom is much the lighter. The layer is held still too, so the stretch of a heavy atom's bond to one of its light atoms can be several times too low. The layer's copies are spectators, and whatever the equation names is added to them. Every structure has that same count, which stay whole on the slab but are arranged anew, and its energy is taken against the layer alone, as its own search arranged it, which needn't be the lowest way. What is added can squeeze the spectators into the rest of a small cell, which can cost more than on a wide face at this coverage. Only a metal atom that is added, bare or in a complex, may bond to spectators, and not if one of its ligands is their like. Any other bond to one counts as another species, and so as another step. Whether such a layer would form, or last at a process's temperature, isn't tested here.", "the_layer_alone_in_rev-vdW-DF2": {"copies_by_their_bonds": {"C to 1 Ni; C to 1 Si; O to 1 Si (×2)": 2, "C to 1 Si (×2); O to 1 Ni; O to 1 Si": 1}}, "known_errors": ["Against 9 binding energies of H, O and small molecules on Ru, Rh and Ir, derived from measurements, the mean absolute error was 0.33 eV (29% of the mean size) in rev-vdW-DF2, 0.49 (43%) in r²SCAN+rVV10, 0.33 (29%) in optB88-vdW and 0.29 (25%) in RPBE. In rev-vdW-DF2, all of them were too strong. RPBE's error is mostly that of NH₃ and two alkanes, which it binds too weakly or not at all. In rev-vdW-DF2, 7 differences between them of over 0.2 eV (0.61 on average) were 25% off, and 100% had the right sign. So rev-vdW-DF2 missed our pass mark (0.2 eV and 25%, with differences under 50% off and 85% right in sign). Trends between faces are barely tested. No measured case had a halogen, a precursor or a large ligand, or was on Mo or a compound.", "That check is of clean faces. Among spectators only two values were checked, water's binding among O on Ru and CO's barrier to burning among O on Rh (with 0.44 of a layer, against the measured 0.5), and the mean absolute error was 0.18 eV (20% of the mean size) in rev-vdW-DF2, 0.33 (37%) in r²SCAN+rVV10, 0.18 (21%) in optB88-vdW and 0.27 (30%) in RPBE. These are too few for a pass.", "A lower arrangement may exist. A fragment that is no step's reactant has seldom had such a start.", "Of 161 random states and tops on covered faces, a search twice as long from another seed found one lower by over 0.1 eV for 29 (18%), by 1.12 eV at most, and only a higher one for 25. It found one for 1 of the 2 that had none.", "In 14 random cases with no spin in the narrower cells, VASP's r²SCAN+rVV10 gave the saddles' heights over their two ends within 0.008 eV of this program's on average (1.0% of their mean size), and 0.04 eV at worst."], "search": "The learned potential PET-MAD relaxed 64 starts, and then 32 changes to the lowest. Some were set aside, as it bonded to a spectator (3 starts). Another learned potential relaxed the lowest again. DFT relaxed 2 of the proposed structures.", "reaction": "Cl(g) → Cl*", "its_energy_eV": {"covered": {"rev-vdW-DF2": -3.83, "r²SCAN+rVV10": -3.98, "optB88-vdW": -3.82, "RPBE": -3.37, "range": "0.61 eV, 16% of their mean size (0.16 eV without RPBE)", "signs": "agree"}, "clean": {"rev-vdW-DF2": -3.84, "r²SCAN+rVV10": -3.98, "optB88-vdW": -3.82, "RPBE": -3.45}}, "rise_from_the_clean_face_eV": {"rev-vdW-DF2": 0.01, "r²SCAN+rVV10": 0.0, "optB88-vdW": 0.0, "RPBE": 0.08, "range": "0.08 eV, of values near zero (0.01 eV without RPBE)", "signs": "too near zero to tell"}, "in_rev-vdW-DF2": {"bonded": "Cl to 1 Si", "bonded_on_the_clean_face": "Cl to 1 Si", "bonds_to_the_slab_Å": {"Cl1–Si(s)": [2.13]}, "bader_charge_e": -0.74, "work_function_eV": {"the_layer_alone": 3.85, "with_it": 3.94}, "to_the_nearest_spectators_Å": ["Cl1–H(l) 2.57", "Cl1–H(l) 3.44", "Cl1–H(l) 3.47"], "structure_Å": "Cl1 0.00 0.00 2.06; Si(s) 0.44 -0.17 -0.02; H(l) 1.60 1.88 2.77; H(l) 0.03 -3.40 2.59; H(l) 2.35 -2.56 2.12"}, "notes": ["Some of the clean face's values are from a cell of another width."], "run_times": ["a search for a fragment's layers with the learned potential PET-MAD (190 atoms): 1,984 s on 16 vCPUs (AMD EPYC).", "anneals by molecular dynamics, and relaxations with a learned potential, and not DFT (162 atoms): 159 s on one shared H100.", "relaxations with a learned potential, and not DFT, 2 runs (162 to 163 atoms): 2 s each on one shared H100.", "rev-vdW-DF2 relaxation of a slab in our DFT code, 6 runs (162 to 163 atoms): 160 to 664 s each on 16 vCPUs (AMD EPYC, Intel Xeon).", "rev-vdW-DF2 single point on a slab in our DFT code, with a search for lower electronic states, 4 runs (162 to 163 atoms): 59 to 921 s each on 16 vCPUs (AMD EPYC, Intel Xeon).", "a search for a fragment's poses with the learned potential PET-MAD (121 atoms): 130 s on 16 vCPUs (AMD EPYC).", "a search for a fragment's poses among spectators with the learned potential PET-MAD (163 atoms): 891 s on 16 vCPUs (AMD EPYC).", "r²SCAN+rVV10 single point on a slab in our DFT code, with a search for lower electronic states, 2 runs (162 to 163 atoms): 350 to 1,386 s each on 16 vCPUs (AMD EPYC, Intel Xeon).", "optB88-vdW single point on a slab in our DFT code, with a search for lower electronic states, 2 runs (162 to 163 atoms): 77 to 155 s each on 16 vCPUs (AMD EPYC).", "RPBE single point on a slab in our DFT code, with a search for lower electronic states, 2 runs (162 to 163 atoms): 61 to 111 s each on 16 vCPUs (AMD EPYC).", "rev-vdW-DF2 force constants of an adsorbate by finite differences in our DFT code (163 atoms): 218 s on 16 vCPUs (AMD EPYC)."]}